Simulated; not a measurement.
{"formula": "BaSrZr2O6", "space_group": "P4/mmm", "property": "band gap under pressure", "method": {"name": "r²SCAN, from cells of slightly less and more volume with the shape and atoms relaxed, at 0 K", "program": "dft", "known_error": "In our tests of r²SCAN on nine mostly stiff crystals without moments, the gap's dE/d ln V was on average 1.0 eV from the measured one and its dE/dP 7 meV per GPa, though a soft crystal's error per GPa can be many times that."}, "notes": ["The remaining notes are on the crystal's structure and ground state.", "The gap in r²SCAN is typically 20 to 30% too narrow, by our tests."], "values": {"gap_slope_with_pressure_meV_per_GPa": 15.2, "gap_slope_with_log_volume_eV": -2.5, "least_direct_gap_slope_with_log_volume_eV": -1.36, "hydrostatic_bulk_modulus_GPa": 164}, "structure": {"cell": {"a": 4.176, "c": 8.352}, "sites": [["Ba", "1a", 0, 0, 0], ["Sr", "1b", 0, 0, 0.5], ["Zr", "2h", 0.5, 0.5, 0.2534], ["O", "1c", 0.5, 0.5, 0], ["O", "1d", 0.5, 0.5, 0.5], ["O", "4i", 0, 0.5, 0.2567]], "relaxed_in": "r²SCAN", "starting_structure": "a calculated one from the Materials Project"}, "ground_state": {"method": "r²SCAN", "program": "dft", "energy_above_hull_meV_per_atom": 25, "band_gap_eV": 3.81, "magnetic_order": "none"}, "notes_on_the_results": {"notes": ["With 2% less and more volume (steps of 0.02 in ln V), and the shape and atoms relaxed, the pressure changes by +3.43 and −3.15 GPa, which is a bulk modulus of 164 GPa. Each 1% of volume changes a by 0.33% and c by 0.34%.", "The r²SCAN gap changes by +49 meV when squeezed and by −51 meV when stretched, so dE/d ln V is −2.50 eV and dE/dP is 15.2 meV per GPa.", "The least direct gap changes by +25 meV when squeezed and by −29 meV when stretched, so its dE/d ln V is −1.36 eV and its dE/dP is 8.2 meV per GPa."]}, "run_times": {"this_property": ["r²SCAN relaxation in a fixed cell, 5 runs (10 atoms, 294 k-points): from 7 s (4 steps) to 9 s (2 steps) on 16 vCPUs (AMD EPYC), summing to 39 s.", "r²SCAN single point with band energies, 3 runs (10 atoms, 64 k-points, bands at 25 k-points): 9 to 10 s each on 4 vCPUs (AMD EPYC), summing to 28 s.", "Together these used 12 vCPU-minutes."]}}